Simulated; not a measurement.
{"formula": "BiScSe2", "space_group": "R-3m", "property": "plasma frequency and Fermi velocity", "method": {"name": "r²SCAN+rVV10", "program": "The DFT code and BoltzTraP2 26.3.1", "known_error": "In our tests on 28 metals, its plasma frequencies missed the measured ones by 13% in the median and were mostly too high, most of all in the magnets Fe and FeSn, at 1.7 and 2.6 times the measured."}, "notes": ["BoltzTraP2 interpolated the bands from 540 irreducible k-points. The sums over the Fermi surface are at 300 K, without spin–orbit coupling. The plasma frequency is Drude's, unscreened. All electrons are taken to have one mean free path λ, which isn't calculated. Correlations that make electrons heavier are left out."], "structure": {"cell": {"a": 3.775, "c": 26.456}, "sites": [["Bi", "3a", 0, 0, 0], ["Sc", "3b", 0, 0, 0.5], ["Se", "6c", 0, 0, 0.1086]], "relaxed_in": "r²SCAN+rVV10", "starting_structure": "a calculated one from the Alexandria database"}, "values": {"plasma_frequency_eV": 4.09, "rms_fermi_velocity_1e5_m_per_s": 10.7, "resistivity_times_mean_free_path_1e-16_ohm_m2": 31.6, "lowest_plasma_frequency_eV": 0.72, "highest_plasma_frequency_eV": 4.98, "resistivity_times_mean_free_path_along_best_axis_1e-16_ohm_m2": 21.3, "resistivity_times_mean_free_path_along_worst_axis_1e-16_ohm_m2": 944}, "ground_state": {"method": "r²SCAN+rVV10", "program": "dft", "energy_above_hull_meV_per_atom": 96, "magnetic_order": "none"}, "notes_on_the_results": {"notes": ["The plasma frequency is 4.98 eV in the ab plane and 0.72 along c, with a root mean square of 4.09. On their own k-mesh, these sums have 0.15 states per eV and atom at the Fermi level.", "The resistivity times λ is 21.3 × 10⁻¹⁶ Ω m² in the ab plane and 944 along c, with a harmonic mean of 31.6."]}, "run_times": {"this_property": ["r²SCAN+rVV10 single point with band energies, 2 runs (4 atoms, 512 k-points): 12 s (bands at 80 k-points) and 18 s (bands at 256 k-points) on 4 vCPUs (AMD EPYC).", "r²SCAN+rVV10 single point with band energies, 3 runs (4 atoms, 512 k-points): from 8 s (bands at 320 k-points) to 11 s (bands at 540 k-points) on 16 vCPUs (AMD EPYC), summing to 28 s.", "BoltzTraP2, band interpolation and Boltzmann transport, 3 runs (4 atoms, 4 bands): from 6 s (256 irreducible k-points) to 8 s (540 irreducible k-points) on 4 vCPUs (AMD EPYC), summing to 22 s.", "Together these used 11 vCPU-minutes."]}}